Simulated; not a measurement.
{"formula": "SrMnO3", "space_group": "P6_3/mmc", "property": "lattice thermal conductivity", "of": {"temperature_K": 300}, "method": {"name": "harmonic phonons by finite displacements in r²SCAN+U", "program": "Our DFT code for the forces and phonopy 4.13 for the interpolation, with our own scripts for the force constants and sums", "known_error": "In our tests of r²SCAN, 11 of 136 crystals with a measured structure had an imaginary mode, and in 7 crystals whose lowest mode was at 20i to 73i cm⁻¹, VASP's lay within 9 cm⁻¹ of it."}, "notes": ["The remaining notes are on the crystal's structure and ground state.", "In our tests on oxides, the gap in r²SCAN with a U missed measured ones by 0.5 eV on average, and was about as often too wide as too narrow.", "r²SCAN+U can choose the wrong magnetic order, or give one to a crystal that really has none."], "caution": "Some of these results are doubtful; see the notes after them.", "values": {"conductivity_W_per_m_K": null}, "structure": {"cell": {"a": 5.448, "c": 9.077}, "sites": [["Sr", "2a", 0, 0, 0], ["Sr", "2c", "1/3", "2/3", 0.25], ["Mn", "4f", "1/3", "2/3", 0.6131], ["O", "6g", 0.5, 0, 0], ["O", "6h", 0.8189, 0.6378, 0.25]], "relaxed_in": "r²SCAN+U (U = 1.7 eV on Mn)", "starting_structure": "a measured one from the Crystallography Open Database"}, "ground_state": {"method": "r²SCAN+U", "program": "our DFT code", "energy_above_hull_meV_per_atom": 0, "magnetic_order": "antiferromagnetic"}, "notes_on_the_results": {"notes": ["No conductivity was calculated, since the Boltzmann equation needs every phonon to be real.", "There are imaginary modes at 1 of the 4 wavevectors that were calculated. The lowest calculated mode is 51i cm⁻¹ at Γ. It has 68% of its kinetic energy on O, 18% on Mn and 14% on Sr. O moves furthest. So the crystal would distort at 0 K, unless zero-point motion prevents it. Heat can make such a structure stable, which harmonic phonons can't show."]}, "run_times": {"this_property": ["Our DFT code, r²SCAN+U single point (20 atoms, 144 k-points, spin-polarised): 55 s on 4 vCPUs (AMD EPYC).", "Our DFT code, r²SCAN+U single point, 35 runs (spin-polarised): from 26 s (20 atoms, 144 k-points) to 2.4 min (40 atoms, 72 k-points) on 16 vCPUs (AMD EPYC), summing to 43 min.", "Our DFT code, PBEsol+U single point, 2 runs (20 atoms, spin-polarised): 14 s (75 k-points) and 33 s (196 k-points) on 4 vCPUs (AMD EPYC).", "Our DFT code, PBEsol+U relaxation (20 atoms, 75 k-points, spin-polarised, 5 steps): 12 s on 16 vCPUs (AMD EPYC).", "Our DFT code, PBEsol+U single point with band energies (20 atoms, 196 k-points, bands at 48 k-points, spin-polarised): 25 s on 16 vCPUs (AMD EPYC).", "Our DFT code, PBEsol+U single point with band energies (20 atoms, 196 k-points, bands at 12 k-points, spin-polarised): 32 s on 4 vCPUs (AMD EPYC).", "Our DFT code, PBEsol+U DFPT permittivity and Born charges with their ground state (20 atoms, 75 k-points, 144-point k-mesh for the field's response in a reduced basis, spin-polarised): 2.1 min on 16 vCPUs (AMD EPYC).", "phonopy, phonon spectrum and thermal properties from given force constants (20 atoms): 6 s on 4 vCPUs (Intel Xeon).", "phonopy, phonon density of states from given force constants (20 atoms): 3 s on 4 vCPUs (Intel Xeon).", "Together these used 12 vCPU-hours."]}}